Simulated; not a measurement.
{"title": "Selective deposition: Mo(CO)₆ [hexacarbonylmolybdenum] on a layer of the inhibitor benzotriazole on bare Mo(110)", "layer": {"each_molecule_binds_by": "benzotriazole → C₆H₅N₃*", "molecules_in_the_full_cell": 3, "molecules_per_nm2": 2.0, "note": "The layer is taken as given here, whether or not it would form and last at a process's temperature."}, "notation": "A star marks what is bound to the surface, and an inhibitor's group is written as its formula in square brackets.", "series": [{"series": "Selective deposition: Mo(CO)₆ [hexacarbonylmolybdenum] on a layer of benzotriazole on each surface", "what_changes": "the surface"}, {"series": "Selective deposition: each precursor on a layer of benzotriazole on bare Mo(110)", "what_changes": "the precursor"}, {"series": "Selective deposition: Mo(CO)₆ [hexacarbonylmolybdenum] on a layer of each inhibitor on bare Mo(110)", "what_changes": "the inhibitor"}], "method": {"slab": "The slab was cut from the bulk crystal, with 4 atomic layers. The lowest 2 are held at the bulk's places. Its pattern was then repeated in a wider cell. Learned potentials proposed the layer's packing. For this record DFT relaxed all but the 44 held atoms of the slab's 130 (Mo₈₈C₁₈H₁₅N₉), in a periodic cell of 12.96 by 13.34 Å at 117° (1.54 nm²) that is 27.5 Å high. Those atoms and that height are the full layer's.", "dft": "Plane-wave PAW DFT, with a cutoff of 540 eV (around which the plane waves fade out), a 2×2 mesh of k-points shifted from Γ by 0.5 and 0.5 of a step, Gaussian smearing of 0.2 eV and a dipole correction. Each gas is one molecule in a box, at the same cutoff. Structures were converged on r²SCAN+rVV10's own forces, to 0.05 eV/Å, or at worst 0.1, unless a doubt says otherwise, by our optimiser, in which a learned potential only chooses the next point. Each energy is then a single point with a search for lower electronic states, magnetic ones included. The values in optB88-vdW and rev-vdW-DF2 are such single points on r²SCAN+rVV10's structures, and not those methods' own minima or saddles.", "search": "The structures were proposed by the potential PET-MAD (PET-MAD-S 1.6, learned from r²SCAN without spin), with D3(BJ) added. For binding, the whole precursor was dropped on the layer from up to 32 starts, and the lowest were briefly annealed with the layer. A reaction's own start counts as bound too, unless the potential's way in to it has a hump that would hinder it. A lower start behind such a hump is noted, or listed as a reaction if it binds by over 1.8 eV. Each search's energies count from the lowest, in DFT, of a few forms of the layer alone, among them any lower one that it had itself made. These reactions were searched, unless a note says otherwise: the sort that is fastest on the clean face and up to two others, at the roomiest places that the layer leaves, and the likeliest of a few sorts of attack on the inhibitor. For each, the precursor was lowered into the layer from up to 32 starts, held with its bonds half made, and annealed. The lowest structures were climbed to saddles, or scanned along those bonds. Where the top was low, the precursor was also drawn back out by stages, to look for a higher point on its way in. DFT then converged the best path's top and its products, but didn't follow the path between them. A saddle has a negative curvature in DFT along the reacting bonds, and may have soft unstable motions besides. Where none was reached, the top is a structure that springs held, without the springs' energy, which can lie above or below the true saddle. Where the way in has a top too, the values are for the one whose free energy at 500 K is estimated to be higher, and each rate takes whichever is higher by its own method and temperature. Where DFT's top came out low enough for the way in to matter, that way was searched again, and its hump is given if DFT has it over 0.1 eV above the top. A second learned potential also annealed some of the best structures, and its structure is used where DFT found that clearly lower. A lower pose or path, or another reaction altogether, may exist.", "states": "All of these are r²SCAN+rVV10's, unless a key names another method. An atom's number is its place in the cell, and a bonded neighbour is any atom within about 1.3 times the sum of the covalent radii, which at a saddle can be a mere contact. Energies count from the surface before the step, with any arriving gas far away. The dipole is the whole cell's, and is positive where its positive end is on top. The room above a site is the mean distance to the inhibitors' nearest heavy atom from points 1.5, 3 and 4.5 Å above it, each counted up to 6 Å. Positions are those of the precursor and the atoms that hold it, with the vacuum along +z.", "rates": "Rates are by transition-state theory, from each named method's energies on r²SCAN+rVV10's structures, with a value for each temperature. The spread is the range of the methods' logarithms. rev-vdW-DF2 and optB88-vdW are close kin, so their agreement shows little. Gases are ideal, with their translation, rigid rotation, symmetry number and spin. Estimated vibrations come from a rule of ours, which turns a gas's rigid motions into soft vibrations and is fitted to calculated ones, so their prefactors are only typical ones. On 919 calculated states, most of them outside that fit, it misses the free energy's thermal part by 12% on average (about 13-fold in a rate at 280 °C), and by far more with bulky ligands, so it's shifted to match a like calculated state where there is one. For a bulky precursor that is bonded or reacting on an insulator's layer, that shift instead comes from fits of ours to how tightly its structure is held, made on about 4,000 calculated states. With each face left out in turn, they miss those states' thermal part by 5% on average (about threefold in a rate at 250 °C). They're less sure in the most crowded states, and at a top that is no saddle. On a conductor's layer the same fits are used, and are less sure, since they were made on insulators. They're corrected there by half of their mean miss on the clean face, for that precursor or else for others. Every site is taken to cover 0.2 nm², to match the calculated one, to ignore its neighbours and to trap each molecule that strikes it while it's empty. Desorption follows from that by detailed balance. “At once” marks a constant over kT/h, about 10¹³ s⁻¹, where this theory fails and no spread is given. A reaction's rate is how fast an unreacted site is converted for good, if that were its only reaction. A product can fall back until its by-product leaves, or until a further step uses it up, which is assumed to take a second. Only the time that a site spends unreacted is counted, so a rate can exceed that step's. The rate includes the wait for a molecule, so it can't exceed the collisions, and methods that all reach that limit may still differ on the barrier. Tunnelling, other conformers and a weakly bound molecule's free gliding are left out, so the spread isn't the whole error. These are single steps on an ideal face, and not rates of growth."}, "known_errors": ["This method's transition states missed our check against measurements: r²SCAN+rVV10 put 18 of 19, mostly of small molecules on silicon and metals, lower against the gas than experiments do, and was off by 0.38 eV on average (76% of their mean size, or 3.7 decades in a rate at 250 °C), and rev-vdW-DF2 by 0.30 eV (59%). A second check judged r²SCAN+rVV10's mean errors by pass marks that we fixed beforehand. Its measurements are mostly of small molecules, and its desorptions mostly of weakly bound ones, near 200 K. The 55 free-energy barriers to desorption from metals were 22% off, mostly too high, which passes, but is no better than guessing one value for all (rev-vdW-DF2 was 30% off, mostly too low, and misses). Without Au and Ag r²SCAN+rVV10's error is 32%, which would miss. The 31 on bare oxides and graphite were 18% off, which passes (rev-vdW-DF2 was 29% off, and misses). The 20 prefactors of desorption were 1.5 decades off, mostly too high, which only just passes, but is no better than guessing one value for all. The 16 free-energy barriers to a first reaction on metals were 26% off, mostly too low, which misses (rev-vdW-DF2 was 26% off, mostly too low, and misses). The 14 free-energy barriers to a layer's decomposition on metals were 51% off, mostly too high, which misses, and is no better than guessing one value for all (rev-vdW-DF2 was 50% off, and misses). The worst was four times too high, in a perfect layer that left its fragments no free site, and 3 more layers gave no value. The 10 chances that a precursor reacts at a collision were 4.2 decades off, too high in 8, which misses, and is no better than guessing one value for all (rev-vdW-DF2 was 4.0 decades off, too high in 8, and misses). About half of those references are our estimates from the dose that saturates a face, whereas the calculation is for its best site. The 12 chances that H₂ or CH₄ reacts at a collision with a metal were 1.6 decades off, too high in 12, which passes (rev-vdW-DF2 was 1.0 decades off, too high in 10, and passes). The 43 full layers' densities were 27% off, which misses. On metals the outcome was right for 42 of 43 molecules that react on heating, and 18 of 27 that leave whole, which misses. Another 5 of its slowest cases hadn't ended. No rate was checked for a precursor of Mo, Ru or Hf, on a native oxide, or for any precursor on a layer.", "The layer is one packing in a small periodic cell, on an ideal slab, and a missing molecule repeats in every cell. A real layer has a range of gaps, and boundaries and dirt, and can spread aside to make room. A co-reactant can also change it, as by hydrolysing a silane's remaining ligands. So these numbers don't say whether a real film grows. No barrier in a layer has been checked against a measurement.", "Forty cases on layers were searched again, from another seed and with twice the effort. In r²SCAN+rVV10, 76 bound states moved by 0.06 eV on average (5% of the binding), and three were lower by 0.2 to 0.9 eV. 126 reactions' tops moved by 0.15 eV (13% of their mean distance from the gas's level): 12 were lower by 0.2 to 1.3 eV, and 14 higher by 0.2 to 1.0. So the fastest rate at 250 °C moved over a hundredfold on 17 of 75 faces. Both searches share their potentials and their rules for sites, and can miss the same path.", "Outside the rates, energies are electronic ones, extrapolated to no smearing, with no zero-point, thermal or entropy terms and no spin–orbit coupling. They hold for this slab and coverage, and the slab's size wasn't varied for this case.", "These are calculated steps on ideal slabs, and no forecast of whether or where a film grows, even where the methods agree. A rule that we built on such steps called 22 of 50 published cases of selective deposition rightly (44%), where always saying “no selectivity” gets 25."], "on_the_layer_with_one_molecule_missing": {"the_layer_alone": {"room_above_the_roomiest_site_Å": 5.0, "work_function_eV": 3.88, "dipole_e_Å": 0.82}, "binding": {"doubts": ["Some of these results are doubtful; see the notes after them."], "value": {"quantity": "adsorption energy of the whole precursor, which is negative where it binds", "eV": {"r²SCAN+rVV10": -5.37, "optB88-vdW": -4.56, "rev-vdW-DF2": -4.81}, "agreement": "The slab's 3 methods with dispersion agree on the sign, and span 0.81 eV, or 15% of r²SCAN+rVV10's value."}, "held_by": "bonding of its C to the face's Mo, bonding of its O to the face's Mo, bonding of its Mo to the face's Mo and hydrogen bonding of its O to an inhibitor's H", "shortest_distances_Å": {"its C to the face's Mo": 2.12}, "height_of_its_Mo_above_the_undisturbed_layer's_highest_heavy_atom_Å": 0.1, "bader_charge_of_the_bound_molecule_e": -3.34, "notes_on_the_results": {"doubts": ["It counts as whole here, but has taken so much charge from the surface that it has all but reacted."]}}, "reactions": [{"sort": "scission of its Mo–CO bond", "equation": "Mo(CO)₆ → Mo(CO)₅* + CO*", "outcome": "Its products didn't keep their bonds as DFT relaxed them."}, {"sort": "the reaction of a pose as DFT relaxed it", "equation": "Mo(CO)₆ → its products* (Mo–C parted)"}], "not_searched": ["No further reaction was searched, since in the learned potential the precursor reacts freely with the face itself."], "note_on_the_rates": "The bound precursor hardly leaves at these temperatures, so its metal is taken up however slowly it then reacts.", "rates": {"celsius": [150, 250, 350], "gas_pressure_Pa": 10, "log10_collisions_with_a_site_per_second": [4.2, 4.2, 4.1], "the_whole_molecule": {"vibrations": "estimated", "entropy_of_adsorption_J_per_mol_K_at_250_C_and_1_bar": -225, "desorption": {"log10_prefactor_per_second_at_250_C": 19.7, "arrhenius_activation_energy_eV_at_250_C": {"r²SCAN+rVV10": 5.33, "rev-vdW-DF2": 4.76, "optB88-vdW": 4.51}, "log10_rate_constant_per_second": {"r²SCAN+rVV10": [-43.8, -31.6, -23.4], "rev-vdW-DF2": [-37.0, -26.2, -18.8], "optB88-vdW": [-34.0, -23.8, -16.8], "spread": [9.8, 7.8, 6.6]}}, "log10_share_of_sites_taken_if_it_did_not_react": {"r²SCAN+rVV10": [0.0, 0.0, 0.0], "rev-vdW-DF2": [0.0, 0.0, 0.0], "optB88-vdW": [0.0, 0.0, 0.0], "spread": [0.0, 0.0, 0.0]}}, "reactions": [{"equation": "Mo(CO)₆ → its products* (Mo–C parted)"}]}}, "run_times": ["annealing of the layer with the learned potential PET-MAD and D3(BJ), 2 runs (116 to 130 atoms): 257 to 279 s each on 16 vCPUs (AMD EPYC).", "search for the precursor's poses on the layer with the learned potential PET-MAD and D3(BJ), 2 runs (129 to 143 atoms): 583 to 646 s each on 16 vCPUs (AMD EPYC).", "search for the precursor's reaction in the layer with the learned potential PET-MAD and D3(BJ), 3 runs (129 to 143 atoms): 1,923 to 3,374 s each on 16 vCPUs (AMD EPYC, Intel Xeon).", "r²SCAN+rVV10 relaxation of a molecule in the DFT code, with the learned potential PET-MAD choosing the steps (13 atoms): 85 s on 8 vCPUs (AMD EPYC).", "r²SCAN+rVV10 single point of a molecule in the DFT code, with a search for lower electronic states (13 atoms): 46 s on 8 vCPUs (AMD EPYC).", "r²SCAN+rVV10 relaxation, with the learned potential PET-MAD choosing the steps, 10 runs (116 to 143 atoms): 55 to 1,086 s each on 16 vCPUs (AMD EPYC, Intel Xeon).", "anneals by molecular dynamics, and relaxations with a learned potential, and not DFT, 4 runs (129 to 143 atoms): 62 to 200 s each on one shared H100.", "r²SCAN+rVV10 single point, with a search for lower electronic states, 7 runs (116 to 143 atoms): 887 to 1,706 s each on 16 vCPUs (AMD EPYC, Intel Xeon).", "r²SCAN+rVV10 search for a saddle in the DFT code, with the learned potential PET-MAD choosing the steps (143 atoms): 2,088 s on 16 vCPUs (AMD EPYC).", "rev-vdW-DF2 single point, with a search for lower electronic states, 7 runs (116 to 143 atoms): 550 to 1,547 s each on 16 vCPUs (AMD EPYC, Intel Xeon).", "optB88-vdW single point, with a search for lower electronic states, 7 runs (116 to 143 atoms): 584 to 1,862 s each on 16 vCPUs (AMD EPYC, Intel Xeon).", "rev-vdW-DF2 single point of a molecule in the DFT code, with a search for lower electronic states (13 atoms): 25 s on 8 vCPUs (AMD EPYC).", "optB88-vdW single point of a molecule in the DFT code, with a search for lower electronic states (13 atoms): 25 s on 8 vCPUs (AMD EPYC).", "search for the precursor's way in between the inhibitors with the learned potential PET-MAD and D3(BJ) (143 atoms): 1,101 s on 16 vCPUs (Intel Xeon).", "r²SCAN+rVV10 held relaxation, with the learned potential PET-MAD choosing the steps (143 atoms): 371 s on 16 vCPUs (Intel Xeon)."]}